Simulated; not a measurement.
{"material": "amorphous In₆₀Sn₃₅Ga₅ oxide", "nominal_atomic_percent": {"Ga": 1.87, "In": 22.43, "O": 62.62, "Sn": 13.08}, "how_its_cells_were_made": "The learned potential PET-MAD-S 1.6 cooled 6 melts of about 99 atoms (starting temperature 3600 to 3900 K) at 79 to 85 K/ps, with its pressure corrected to DFT's, to 45% of their starting temperature, and then to 300 K in a few ps. VASP, in r²SCAN+rVV10 without spin, then relaxed each glass's atoms and volume at 0 K. Springs kept the hot anions from pairing. So fast a quench leaves more disorder than a real glass has, and the composition may really crystallise or unmix.", "cell": "Number 2 of 6. One cell's values scatter about the glass's.", "atoms_in_the_cell": {"Ga": 2, "In": 22, "O": 62, "Sn": 13}, "structure": {"method": "A learned potential's quench, last relaxed in r²SCAN+rVV10 by our DFT code.", "cubic_cell_side_angstrom": 10.847, "positions_angstrom": {"Ga": [[4.23, 6.98, 7.14], [6.93, 3.45, 8.84]], "In": [[2.36, 1.9, 1.73], [0.66, 5.08, 2.19], [10.08, 7.37, 4.27], [4.06, 2.64, 9.67], [1.49, 1.41, 7.18], [2.02, 8.08, 1.71], [10.5, 2.41, 4.21], [5.16, 3.43, 3.51], [6.76, 8.03, 1.36], [4.1, 3.55, 6.61], [3.4, 6.87, 4.37], [4.03, 5.32, 1.29], [1.25, 8.37, 7.0], [9.87, 10.31, 1.55], [5.07, 10.09, 2.94], [6.59, 6.33, 4.07], [6.86, 8.87, 5.86], [10.59, 2.66, 10.66], [6.5, 1.31, 5.63], [9.77, 4.93, 8.53], [9.11, 1.43, 7.86], [1.4, 10.65, 10.08]], "O": [[5.17, 3.89, 8.31], [2.48, 6.18, 2.47], [9.2, 2.91, 1.6], [5.41, 10.37, 5.96], [1.28, 1.48, 3.52], [3.33, 5.59, 6.18], [0.28, 0.84, 0.67], [6.41, 0.8, 3.57], [4.77, 5.58, 3.33], [8.83, 8.47, 1.59], [7.74, 5.1, 7.74], [10.47, 1.27, 6.07], [2.7, 9.19, 0.1], [3.63, 1.57, 7.79], [7.93, 0.39, 1.0], [5.53, 7.22, 5.73], [0.71, 6.21, 7.73], [8.14, 10.78, 9.07], [5.52, 9.8, 0.79], [2.02, 10.12, 8.15], [10.83, 7.04, 2.42], [4.69, 2.28, 5.14], [6.23, 8.44, 3.38], [4.79, 7.19, 0.67], [8.43, 2.76, 4.41], [2.85, 7.33, 8.75], [8.59, 5.95, 4.78], [5.25, 7.03, 8.66], [9.25, 6.84, 9.4], [8.83, 3.08, 9.34], [0.48, 4.33, 4.16], [3.93, 3.32, 1.87], [0.89, 9.68, 2.32], [7.28, 8.33, 10.14], [8.66, 8.75, 4.75], [7.46, 2.59, 7.08], [10.23, 9.34, 7.31], [3.47, 0.43, 2.77], [1.09, 6.74, 0.13], [0.16, 1.32, 8.82], [6.96, 4.93, 10.23], [6.68, 3.22, 2.07], [0.55, 9.35, 4.97], [8.04, 0.02, 6.32], [2.82, 1.35, 10.6], [7.73, 8.03, 7.56], [3.23, 8.74, 3.48], [3.36, 4.68, 10.23], [1.97, 3.39, 6.63], [9.7, 5.29, 0.7], [0.62, 4.15, 9.36], [7.28, 6.1, 2.06], [3.31, 8.46, 6.44], [9.42, 0.47, 3.45], [10.4, 9.13, 10.33], [1.14, 3.47, 1.15], [2.56, 0.23, 5.73], [1.1, 6.84, 5.19], [6.28, 4.44, 5.14], [4.98, 9.94, 8.93], [10.03, 4.14, 6.57], [6.1, 1.94, 9.88]], "Sn": [[6.56, 0.04, 10.32], [9.7, 10.34, 5.37], [8.13, 4.25, 5.82], [7.93, 4.48, 1.12], [7.14, 6.63, 8.95], [4.23, 8.37, 9.99], [1.98, 10.45, 3.9], [1.85, 5.72, 9.45], [9.0, 8.97, 8.83], [9.99, 7.28, 0.49], [3.83, 10.41, 7.19], [7.91, 1.67, 2.58], [1.02, 5.01, 6.02]]}}, "density": {"method": "The volume that VASP's r²SCAN+rVV10 gave after the learned potential's quench.", "known_error": "It was 4% from the measured density (root mean square) in 45 oxide glasses and dense films.", "g_per_cm3": 6.77}, "thermal_conductivity": {"method": "Calculated by the harmonic theory of Allen and Feldman, in r²SCAN+rVV10 without spin, by our plane-wave PAW DFT code. That relaxed the cell's atoms again at its volume, to 0.003 eV/Å, and found its force constants by perturbation theory, at 500 eV and Γ. They were interpolated to 4×4×4 wavevectors, with the long-ranged forces of the Born charges. A mode's diffusivity sums its couplings to the others by the heat flux, and we gave that sum's delta function a Gaussian's standard deviation of 1 meV, which is four spacings of the lower half of the modes. The modes have Bose–Einstein statistics, and the structure is frozen at every temperature. Anharmonicity, the long free paths of sound waves, any electrons' heat and a film's interfaces are left out.", "known_error": "It usually reads low, and it failed its check on films. For about 55 bulk oxide glasses at room temperature, it gave a median 0.8 of the measured value, and 0.65 to 1.1 for eight in ten. About a quarter of those were measured as diffusivities, which we multiplied by our own heat capacities. For 19 oxide and nitride films the median was 0.8 too, but that range was 0.5 to 1.6, and it predicted the changes between one laboratory's films no better than assuming none. In–Zn and In–Ga–Zn oxides read 0.45 to 0.75, and no oxide of Hf or Zr could be checked. Other temperatures are nearly unchecked, and the cold values can be much lower still, as Si₃N₄'s was at 100 K.", "at_300_k_w_per_m_k": 0.819, "along_x_y_and_z_at_300_k_w_per_m_k": [0.824, 0.845, 0.788], "by_temperature_w_per_m_k": {"100 K": 0.451, "150 K": 0.597, "200 K": 0.698, "250 K": 0.769, "300 K": 0.819, "400 K": 0.88, "500 K": 0.913, "600 K": 0.933}}, "dielectric_response": {"method": "Perturbation theory in r²SCAN+rVV10 by our DFT code, on a shifted 2×2×2 mesh, with the ions' part from the harmonic modes at Γ. One soft mode can dominate that part in a cell.", "known_error": "These weren't themselves checked against measurements. In 356 oxide cells both constants were a median 2% above those of a method in VASP, whose static constant erred by about 25% against measured oxides. That one was 1.6 to 1.8 times too high for five of nine films with much La or Zr, and only 0.4 to 0.6 of the four highest measured constants, those of Nb₂O₅, SrTa₂O₆, LaLuO₃ and a bismuth borate.", "electronic_dielectric_constant": 4.4, "static_dielectric_constant": 15.5, "mean_born_charges_e": {"Ga": 3.21, "In": 3.33, "O": -2.13, "Sn": 4.03}}, "run_times": ["r²SCAN+rVV10 relaxation, perturbation theory with a field and Allen–Feldman sums in our DFT code (99 atoms): 736 s on 16 vCPUs (AMD EPYC)."]}